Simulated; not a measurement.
{"formula": "MoTe2", "space_group": "P6_3/mmc", "property": "a dopant's or impurity's charge states, levels and formation energy", "of": {"defect": "Ru on Mo's site"}, "series": ["Guests on Mo's site in MoTe2 (P6_3/mmc)", "Ru on Mo's site in different crystals"], "results": {"r²SCAN+rVV10": {"method": {"name": "r²SCAN+rVV10 supercell at one k-point, searched from several starting structures in PBEsol, corrected for its size, and set against HSE06's band edges, with the energies of the states that are stable or nearly so from a larger supercell of 114 atoms at four k-points", "program": "VASP 6.6.1 for the supercells and the alignment of the band edges, and our DFT code for the host's permittivities, gap in HSE06 and competing phases, with our own scripts for the search, the relaxations and the size correction", "known_error": "As it's run here, against 33 measured levels of 4d and 5d metals on a site (21 in Si or Ge), this method was 0.18 eV off on average, or 14% of the gap (35% at worst), and mostly too high, where guessing mid-gap is 26% off. Any that it didn't find in the gap (5) count as at its edge. That passed our mark. The tests of the method as it's run here weren't blind: the calculation, and our rules for which values count, were refined after results on those cases had been seen, though nothing was fitted to them. Formation energies were checked only for 8 interstitial 3d metals in Si, and were 0.43 eV (16%) from measured ones on average, and mostly too low.", "formation_energies": "They are VASP's, all lowered by 0.01 eV, which is our DFT code's difference from it on single points at a charge of +1, each with its own elements. That is because VASP's PAW files here are lighter."}, "values": {"host_band_gap_in_HSE06_eV": 1.19, "stable_charges": [2, 1, 0, -1], "transition_levels": [{"charges": "+2/+1", "above_valence_band_eV": 0.33, "below_conduction_band_eV": 0.85}, {"charges": "+1/0", "above_valence_band_eV": 0.65, "below_conduction_band_eV": 0.54}, {"charges": "0/-1", "above_valence_band_eV": 1.02, "below_conduction_band_eV": 0.17}], "formation_energy_with_fermi_level_at_valence_band_top_eV": {"+2": 0.49, "+1": 0.83, "0": 1.47, "-1": 2.49, "-2": 3.88}, "formation_energy_with_fermi_level_in_mid_gap_eV": 1.42, "growth_for_these_energies": {"favours_the_defect": "most", "chemical_potentials_from_elements_at_0_K_eV": {"Ru": -1.24, "Mo": -0.92}, "in_equilibrium_with": ["solid RuTe₂ from the Materials Project"]}, "unpaired_electrons": {"+2": 0, "+1": 1, "0": 0, "-1": 1}}, "bader_charges": {"method": "Bader's partition of r²SCAN+rVV10's density in our DFT code, on VASP's structures and spins, in units of e. They are usually much smaller than formal charges.", "by_the_cell's_charge": {"+2": {"guest": -0.08, "atom_that_it_replaces": 0.68, "nearest_neighbours": [{"element": "Te", "count": 6, "mean_charge": -0.13, "in_the_perfect_crystal": -0.34}]}, "+1": {"guest": -0.08, "atom_that_it_replaces": 0.68, "nearest_neighbours": [{"element": "Te", "count": 6, "mean_charge": -0.17, "in_the_perfect_crystal": -0.34}]}, "0": {"guest": -0.11, "atom_that_it_replaces": 0.68, "nearest_neighbours": [{"element": "Te", "count": 6, "mean_charge": -0.2, "in_the_perfect_crystal": -0.34}]}, "−1": {"guest": -0.1, "atom_that_it_replaces": 0.68, "nearest_neighbours": [{"element": "Te", "count": 6, "mean_charge": -0.24, "in_the_perfect_crystal": -0.34}]}}}, "second_code": {"method": "Our DFT code repeated the stable states in r²SCAN+rVV10 as single points on VASP's structures and spins, with its own PAW files and its own energies of the elements. It then searched each for a lower electronic state, with the spin free and the atoms held. The structures, the band edges, any change in a larger supercell and any hydrogen-like estimate are taken from the first calculation, so those aren't checked.", "levels_above_valence_band": {"(+2/+1)": {"VASP_eV": 0.33, "dft_eV": 0.33, "difference_as_percent_of_the_gap": -0.1}, "(+1/0)": {"VASP_eV": 0.65, "dft_eV": 0.66, "difference_as_percent_of_the_gap": 1.0}, "(0/−1)": {"VASP_eV": 1.02, "dft_eV": 1.02, "difference_as_percent_of_the_gap": 0.3}}, "formation_energy_from_the_elements_in_mid_gap": {"VASP_eV": 1.11, "dft_eV": 1.1, "difference_as_percent": -1.1}, "search_by_charge": {"+2": "It found no state more than 0.05 eV lower.", "+1": "It found no state more than 0.05 eV lower.", "0": "It found no state more than 0.05 eV lower.", "−1": "It found no state more than 0.05 eV lower."}}, "g0w0": {"method": "Our DFT code ran G₀W₀ from r²SCAN, without spin–orbit coupling, on the host's own cell, with a k-mesh of 5×5×2, and on the defect's closed shells, with the supercell's 54 sites and one k-point. A closed shell's quasiparticle gives the level with the atoms held, and our own code corrects that for the cell's size, taking its charge as a point. It also adds the change that treating the layers as dielectric slabs makes to r²SCAN+rVV10's level in that cell. VASP's energy of the relaxation that follows is added where an electron leaves, and subtracted where one arrives. A level that takes several electrons at once is the mean of its steps. These levels weren't converged in the cell's size or checked against measurements, and a d or f level can depend strongly on the functional from which G₀W₀ starts.", "host's_gap_eV": 1.09, "levels": {"(+2/+1)": {"r²SCAN+rVV10's_level_as_percent_of_HSE06's_gap": 28, "G₀W₀'s_level_above_its_valence_band_eV": 0.19, "as_percent_of_its_gap": 17, "steps": [{"from_charge": 2, "to_charge": 1, "G₀W₀'s_level_with_the_atoms_held_eV": 0.31, "r²SCAN+rVV10's_relaxation_energy_eV": 0.13, "change_in_a_larger_supercell_eV": 0.01}]}, "(+1/0)": {"r²SCAN+rVV10's_level_as_percent_of_HSE06's_gap": 54, "G₀W₀'s_level_above_its_valence_band_eV": 0.51, "as_percent_of_its_gap": 47, "steps": [{"from_charge": 0, "to_charge": 1, "G₀W₀'s_level_with_the_atoms_held_eV": 0.35, "r²SCAN+rVV10's_relaxation_energy_eV": 0.14, "change_in_a_larger_supercell_eV": 0.01}]}, "(0/−1)": {"r²SCAN+rVV10's_level_as_percent_of_HSE06's_gap": 86, "G₀W₀'s_level_above_its_valence_band_eV": 0.94, "as_percent_of_its_gap": 86, "steps": [{"from_charge": 0, "to_charge": -1, "G₀W₀'s_level_with_the_atoms_held_eV": 1.08, "r²SCAN+rVV10's_relaxation_energy_eV": 0.08, "change_in_a_larger_supercell_eV": -0.06}]}}}}, "HSE06": {"method": {"name": "HSE06 supercell at one k-point, with the atoms relaxed from where r²SCAN+rVV10 left them after a search in PBEsol, and corrected for its size, with r²SCAN+rVV10's changes of energy in a larger supercell of 114 atoms at four k-points", "program": "Our DFT code, after the semilocal runs in VASP 6.6.1, with our own scripts for the search, the relaxations and the size correction", "known_error": "As it's run here, against 33 measured levels of 4d and 5d metals on a site (21 in Si or Ge), this method was 0.12 eV off on average, or 10% of the gap (32% at worst), and mostly too high, where guessing mid-gap is 26% off. Any that it didn't find in the gap (6) count as at its edge. That passed our mark. The tests of the method as it's run here weren't blind: the calculation, and our rules for which values count, were refined after results on those cases had been seen, though nothing was fitted to them."}, "values": {"host_band_gap_eV": 1.21, "stable_charges": [2, 1, 0, -1], "transition_levels": [{"charges": "+2/+1", "above_valence_band_eV": 0.13, "below_conduction_band_eV": 1.08}, {"charges": "+1/0", "above_valence_band_eV": 0.45, "below_conduction_band_eV": 0.76}, {"charges": "0/-1", "above_valence_band_eV": 0.81, "below_conduction_band_eV": 0.4}], "capture_of_a_carrier": {"check_of_the_relaxation_energy": {"method": "r²SCAN+rVV10 in VASP, on its own structures, corrected for each cell's size", "in_the_first_supercell_at_one_k_point_eV": 0.12, "in_114_atoms_with_four_k_points_eV": 0.13}, "charge_before": 1, "captures": "electron", "zero_phonon_line_eV": 0.76, "relaxation_energy_eV": 0.1, "mean_phonon_energy_meV": 20, "huang_rhys_factor": 5.2, "classical_barrier_to_nonradiative_capture_eV": 1.01, "emission_peak_if_radiative_eV": 0.65, "emission_width_at_300_K_eV": 0.18}}}, "DD-RSH-CAM": {"method": {"name": "DD-RSH-CAM supercell at one k-point, with the atoms relaxed from where r²SCAN+rVV10 left them after a search in PBEsol, and corrected for its size, with r²SCAN+rVV10's changes of energy in a larger supercell of 114 atoms at four k-points", "program": "Our DFT code, after the semilocal runs in VASP 6.6.1, with our own scripts for the search, the relaxations and the size correction", "known_error": "As it's run here, against 31 measured levels of 4d and 5d metals on a site (21 in Si or Ge), this method was 0.17 eV off on average, or 13% of the gap (32% at worst), and mostly too high, where guessing mid-gap is 25% off. Any that it didn't find in the gap (6) count as at its edge. That passed our mark. It gave no value for 2 more. The tests of the method as it's run here weren't blind: the calculation, and our rules for which values count, were refined after results on those cases had been seen, though nothing was fitted to them."}, "values": {"host_band_gap_eV": 1.14, "stable_charges": [2, 1, 0, -1], "transition_levels": [{"charges": "+2/+1", "above_valence_band_eV": 0.09, "below_conduction_band_eV": 1.05}, {"charges": "+1/0", "above_valence_band_eV": 0.43, "below_conduction_band_eV": 0.71}, {"charges": "0/-1", "above_valence_band_eV": 0.74, "below_conduction_band_eV": 0.4}], "capture_of_a_carrier": {"check_of_the_relaxation_energy": {"method": "r²SCAN+rVV10 in VASP, on its own structures, corrected for each cell's size", "in_the_first_supercell_at_one_k_point_eV": 0.12, "in_114_atoms_with_four_k_points_eV": 0.13}, "charge_before": 1, "captures": "electron", "zero_phonon_line_eV": 0.71, "relaxation_energy_eV": 0.09, "mean_phonon_energy_meV": 20, "huang_rhys_factor": 4.5, "classical_barrier_to_nonradiative_capture_eV": 1.04, "emission_peak_if_radiative_eV": 0.62, "emission_width_at_300_K_eV": 0.17}}}}, "formation_energy_from_the_elements_in_mid_gap": {"about": "The guest comes from its element at 0 K, and any atom that it replaces returns to its own, so no compound limits their chemical potentials. The Fermi level is in the middle of HSE06's gap, and each method has its own lowest charge there. The elements have r²SCAN's structures and magnetic orders in each method, but for weak moments and moves worth under 0.05 eV, and any change that r²SCAN found in a larger supercell is added in each. Unless it's noted otherwise, the r²SCAN and rev-vdW-DF2 values are VASP's, shifted by our DFT code's difference from it on single points in r²SCAN. The HSE06 value comes from the same code and supercells as its levels, with no dispersion forces. The rev-vdW-DF2 value comes from single points in VASP on r²SCAN's structures and spins, at each charge within 0.5 eV of the lowest in r²SCAN. HSE06's and rev-vdW-DF2's formation energies haven't been checked against measurements. The charge in mid-gap is +1 in r²SCAN+rVV10, 0 in HSE06, 0 in rev-vdW-DF2. HSE06's value rests on elemental Mo and Ru, and a hybrid is poorly suited to a metal with partly filled d bands.", "r²SCAN+rVV10": {"program": "VASP, shifted towards our DFT code", "charge": 1, "energy_eV": 1.1}, "HSE06": {"program": "our DFT code", "charge": 0, "energy_eV": 0.79, "by_charge_with_fermi_level_at_valence_band_top_eV": {"+2": 0.2, "+1": 0.34, "0": 0.79, "−1": 1.6}}, "rev-vdW-DF2": {"program": "VASP, shifted towards our DFT code", "charge": 0, "energy_eV": 1.18}, "agreement": {"on_the_sign": "they agree", "spread_eV": 0.39, "spread_as_percent_of_the_mean_size": 38}}, "explaining_quantities": {"about": "These are for the first supercell, and the charges that came out stable, except those whose energy is only an estimate. Each functional relaxes from the last one's structure, and stops once it's predicted to gain under 8 meV more (16 in r²SCAN, after its first step), so distances may be a few hundredths of an Å off its own minimum, or still the last one's. One k-point can split bonds that should be equal, by as much as 6% for a soft centre in a narrow gap, and so a splitting of that size doesn't show a real distortion. A guest's move off its site may be false too. Orbitals are Kohn–Sham ones at the supercell's one k-point, which misses the band edges, and count from that functional's own valence-band top with no correction for the cell's charge, so they aren't transition levels. The nearest atoms needn't all be bonded.", "host_band_edges_on_r²SCAN+rVV10's_structure_with_the_mean_potentials_aligned": {"r²SCAN+rVV10": {"valence_band_top_eV": 0.0, "conduction_band_bottom_eV": 0.86}, "HSE06": {"valence_band_top_eV": -0.25, "conduction_band_bottom_eV": 0.94}}, "host_static_permittivity_in_r²SCAN_principal_values": [8.9, 20.4, 20.4], "r²SCAN+rVV10": {"moments_and_shares": "within VASP's atomic spheres", "nearest_atoms_of_the_replaced_atom_Å": {"Te": [2.71, 2.71, 2.72, 2.72, 2.72, 2.72]}, "by_charge": {"+2": {"no_atom_moved_in_this_functional": true, "nearest_atoms_Å": {"Te": [2.67, 2.67, 2.68, 2.68, 2.68, 2.68]}, "guest_off_its_site_Å": 0.0, "largest_move_of_a_host_atom_Å": 0.05, "the_cell's_moment_μB": 0, "highest_filled_orbital": {"eV": -0.15, "percent_on_the_guest": 1}, "lowest_empty_orbital": {"eV": 0.19, "percent_on_the_guest": 22}}, "+1": {"no_atom_moved_in_this_functional": true, "nearest_atoms_Å": {"Te": [2.63, 2.63, 2.69, 2.69, 2.69, 2.69]}, "guest_off_its_site_Å": 0.2, "largest_move_of_a_host_atom_Å": 0.13, "the_cell's_moment_μB": 1, "moment_on_the_guest_μB": 0.26, "highest_filled_orbital": {"eV": -0.05, "percent_on_the_guest": 20}, "lowest_empty_orbital": {"eV": 0.47, "percent_on_the_guest": 22}}, "0": {"no_atom_moved_in_this_functional": true, "nearest_atoms_Å": {"Te": [2.59, 2.59, 2.7, 2.7, 2.7, 2.7], "Mo": [3.23]}, "guest_off_its_site_Å": 0.35, "largest_move_of_a_host_atom_Å": 0.2, "the_cell's_moment_μB": 0, "highest_filled_orbital": {"eV": 0.27, "percent_on_the_guest": 17}, "lowest_empty_orbital": {"eV": 0.87, "percent_on_the_guest": 21}}, "-1": {"no_atom_moved_in_this_functional": true, "nearest_atoms_Å": {"Te": [2.6, 2.6, 2.69, 2.69, 2.7, 2.7], "Mo": [3.22, 3.23]}, "guest_off_its_site_Å": 0.36, "largest_move_of_a_host_atom_Å": 0.2, "the_cell's_moment_μB": 1, "moment_on_the_guest_μB": 0.28, "highest_filled_orbital": {"eV": 0.77, "percent_on_the_guest": 21}, "lowest_empty_orbital": {"eV": 1.09, "percent_on_the_guest": 12}}}}, "HSE06": {"moments_and_shares": "Hirshfeld's and Voronoi's, in our DFT code", "nearest_atoms_of_the_replaced_atom_Å": {"Te": [2.7, 2.7, 2.71, 2.71, 2.71, 2.71]}, "by_charge": {"+2": {"no_atom_moved_in_this_functional": true, "nearest_atoms_Å": {"Te": [2.66, 2.66, 2.66, 2.66, 2.67, 2.67]}, "guest_off_its_site_Å": 0.0, "largest_move_of_a_host_atom_Å": 0.05, "the_cell's_moment_μB": 0, "highest_filled_orbital": {"eV": -0.17, "percent_on_the_guest": 1}, "lowest_empty_orbital": {"eV": 0.45, "percent_on_the_guest": 17}}, "+1": {"nearest_atoms_Å": {"Te": [2.6, 2.6, 2.67, 2.67, 2.68, 2.68]}, "guest_off_its_site_Å": 0.22, "largest_move_of_a_host_atom_Å": 0.13, "the_cell's_moment_μB": 1, "moment_on_the_guest_μB": 0.2, "highest_filled_orbital": {"eV": -0.19, "percent_on_the_guest": 1}, "lowest_empty_orbital": {"eV": 0.79, "percent_on_the_guest": 15}}, "0": {"nearest_atoms_Å": {"Te": [2.57, 2.57, 2.69, 2.69, 2.69, 2.69]}, "guest_off_its_site_Å": 0.34, "largest_move_of_a_host_atom_Å": 0.19, "the_cell's_moment_μB": 0, "highest_filled_orbital": {"eV": 0.08, "percent_on_the_guest": 9}, "lowest_empty_orbital": {"eV": 1.21, "percent_on_the_guest": 15}}, "-1": {"nearest_atoms_Å": {"Te": [2.58, 2.58, 2.67, 2.67, 2.7, 2.7], "Mo": [3.2]}, "guest_off_its_site_Å": 0.36, "largest_move_of_a_host_atom_Å": 0.21, "the_cell's_moment_μB": 1, "moment_on_the_guest_μB": 0.23, "highest_filled_orbital": {"eV": 0.52, "percent_on_the_guest": 11}, "lowest_empty_orbital": {"eV": 1.46, "percent_on_the_guest": 8}}}}, "DD-RSH-CAM": {"moments_and_shares": "Hirshfeld's and Voronoi's, in our DFT code", "nearest_atoms_of_the_replaced_atom_Å": {"Te": [2.7, 2.7, 2.71, 2.71, 2.71, 2.71]}, "by_charge": {"+2": {"no_atom_moved_in_this_functional": true, "nearest_atoms_Å": {"Te": [2.66, 2.66, 2.67, 2.67, 2.67, 2.67]}, "guest_off_its_site_Å": 0.0, "largest_move_of_a_host_atom_Å": 0.05, "the_cell's_moment_μB": 0, "highest_filled_orbital": {"eV": -0.15, "percent_on_the_guest": 1}, "lowest_empty_orbital": {"eV": 0.44, "percent_on_the_guest": 16}}, "+1": {"nearest_atoms_Å": {"Te": [2.61, 2.61, 2.67, 2.68, 2.68, 2.68]}, "guest_off_its_site_Å": 0.21, "largest_move_of_a_host_atom_Å": 0.14, "the_cell's_moment_μB": 1, "moment_on_the_guest_μB": 0.26, "highest_filled_orbital": {"eV": -0.16, "percent_on_the_guest": 1}, "lowest_empty_orbital": {"eV": 0.78, "percent_on_the_guest": 16}}, "0": {"nearest_atoms_Å": {"Te": [2.58, 2.58, 2.69, 2.69, 2.69, 2.69]}, "guest_off_its_site_Å": 0.33, "largest_move_of_a_host_atom_Å": 0.19, "the_cell's_moment_μB": 0, "highest_filled_orbital": {"eV": 0.09, "percent_on_the_guest": 9}, "lowest_empty_orbital": {"eV": 1.14, "percent_on_the_guest": 14}}, "-1": {"nearest_atoms_Å": {"Te": [2.58, 2.58, 2.67, 2.67, 2.7, 2.71], "Mo": [3.22]}, "guest_off_its_site_Å": 0.34, "largest_move_of_a_host_atom_Å": 0.2, "the_cell's_moment_μB": 1, "moment_on_the_guest_μB": 0.3, "highest_filled_orbital": {"eV": 0.48, "percent_on_the_guest": 9}, "lowest_empty_orbital": {"eV": 1.38, "percent_on_the_guest": 9}}}}}, "structure": {"host": {"relaxed_in": "r²SCAN+rVV10", "relaxed_by": "our DFT code", "cell": {"a": 3.542, "c": 14.181}, "sites": [["Mo", "2c", "1/3", "2/3", 0.25], ["Te", "4f", "1/3", "2/3", 0.6235]], "starting_structure": "a measured one from the Crystallography Open Database"}, "defect_in_r²SCAN+rVV10": {"supercell_vectors_Å": [[10.627, 0.0, 0.0], [5.313, 9.203, 0.0], [0.0, 0.0, 14.181]], "the_16_nearest_atoms_from_the_guest_by_charge_Å": {"+2": [["Te", -1.73, -1.0, -1.77], ["Te", -1.73, -1.0, 1.77], ["Te", 1.75, -1.01, -1.76], ["Te", 1.75, -1.01, 1.76], ["Te", 0.0, 2.03, 1.75], ["Te", 0.0, 2.03, -1.75], ["Mo", -3.52, 0.03, 0.0], ["Mo", 3.53, 0.03, 0.0], ["Mo", -1.75, -3.07, 0.0], ["Mo", 1.79, 3.07, 0.0], ["Mo", 1.78, -3.09, 0.0], ["Mo", -1.8, 3.09, 0.0], ["Te", 0.01, -4.1, -1.81], ["Te", 0.01, -4.1, 1.81], ["Te", -3.54, 2.06, 1.82], ["Te", -3.54, 2.06, -1.82]], "+1": [["Te", 0.01, 1.9, 1.82], ["Te", 0.01, 1.9, -1.82], ["Te", -1.69, -1.21, 1.71], ["Te", -1.69, -1.21, -1.7], ["Te", 1.7, -1.21, -1.7], ["Te", 1.7, -1.21, 1.7], ["Mo", -1.74, 2.9, 0.0], ["Mo", 1.76, 2.88, 0.0], ["Mo", -3.54, -0.17, 0.0], ["Mo", 3.56, -0.18, 0.0], ["Mo", -1.74, -3.36, 0.0], ["Mo", 1.77, -3.38, 0.0], ["Te", -3.52, 1.87, 1.8], ["Te", -3.52, 1.87, -1.8], ["Te", 3.55, 1.86, -1.79], ["Te", 3.56, 1.86, 1.8]], "0": [["Te", 0.02, 1.8, 1.86], ["Te", 0.02, 1.8, -1.86], ["Te", -1.64, -1.37, 1.65], ["Te", -1.64, -1.37, -1.65], ["Te", 1.65, -1.37, -1.65], ["Te", 1.65, -1.38, 1.65], ["Mo", -1.68, 2.76, 0.0], ["Mo", 1.72, 2.75, 0.0], ["Mo", -3.54, -0.33, 0.0], ["Mo", 3.55, -0.33, 0.0], ["Mo", -1.74, -3.58, 0.0], ["Mo", 1.75, -3.59, 0.0], ["Te", -3.5, 1.72, 1.77], ["Te", -3.5, 1.72, -1.78], ["Te", 3.53, 1.71, 1.78], ["Te", 3.53, 1.71, -1.78]], "-1": [["Te", 0.02, 1.8, 1.87], ["Te", 0.02, 1.8, -1.87], ["Te", -1.64, -1.36, -1.63], ["Te", -1.64, -1.36, 1.64], ["Te", 1.67, -1.36, -1.63], ["Te", 1.67, -1.36, 1.63], ["Mo", -1.69, 2.74, 0.0], ["Mo", 1.73, 2.73, 0.0], ["Mo", -3.61, -0.37, 0.0], ["Mo", 3.64, -0.39, 0.0], ["Mo", -1.72, -3.59, 0.0], ["Mo", 1.75, -3.59, 0.0], ["Te", -3.5, 1.69, 1.77], ["Te", -3.5, 1.69, -1.77], ["Te", 3.54, 1.68, 1.77], ["Te", 3.54, 1.68, -1.77]]}}}, "notes": {"on all the methods": ["Charges from +2 to −4 were calculated, in a supercell of 54 atoms whose images lie 10.6 Å apart. There, at one mean-value k-point, away from Γ, VASP relaxed 69 defect structures with PBEsol, and then, with r²SCAN+rVV10, the best at each charge that the defect held. A relaxation stops, often at its first step in the second functional, once it is predicted to gain under 4 meV more in the first or 8 meV in the second (16 after its first step), and that gain is counted. One that runs out of steps may have up to 50 meV left. The size correction (after Kumagai and Oba) uses a static permittivity of 9 to 20 by axis. That correction takes the crystal as uniform, and served for the search's comparisons of sites, structures and spins in PBEsol and r²SCAN+rVV10, and for relaxation energies. For the formation energies and levels it was then replaced, in each functional and supercell, by a like correction for a Gaussian charge in a stack of dielectric slabs, one for each layer, with 0.5 Å of vacuum between them and the same overall permittivities. That includes a dipole across the nearest gap between layers, whose size was matched to the far atoms' potentials. None of the tests against measurements used the slabs. Of the structures in PBEsol, 36 began from random distortions, at charges of +2, +1, 0, −1 and −2. Where PBEsol left other forms near the best there, the lowest few were relaxed in r²SCAN+rVV10 too. Last, two in PBEsol began from the best structure of a nearby charge. That stage found no clearly lower state that is counted.", "Only the nearest neighbours are listed, so longer bonds may be left out.", "Every value leaves out spin–orbit coupling, which in r²SCAN+rVV10 hardly changes the host's gap.", "The host was relaxed with its symmetry kept. On a coarser k-mesh that both codes took, VASP's gap with the supercell's PAW files differs from our DFT code's in HSE06 by −0.004 eV (−0.3%), and in DD-RSH-CAM by +0.008 eV (+0.7%).", "DD-RSH-CAM's share of exact exchange comes from the electronic permittivity in r²SCAN, and wasn't made self-consistent. Fitted to the screening in the random-phase approximation on r²SCAN's bands, its inverse range is 1.32 Å⁻¹.", "The search can still miss a lower structure. In 91 settled defects of a random sample, twelve further random starting structures at each charge that they held lowered the least energy at some Fermi level by over 0.1 eV in 11, in r²SCAN's first supercell. The median of those falls was 0.4 eV (17% of the gap), and the largest 1.9 eV. Counting unstable charges too, 27 of 424 states fell by over 0.1 eV. This record's values include no such further random structures.", "To scale any error here, 0.1 eV is 8.4% of this crystal's gap in HSE06. The tests and other runs of ours that the methods' notes cite mostly used earlier builds of the programs."], "on r²SCAN+rVV10": ["Aligned by the mean electrostatic potential, HSE06's valence-band top lies 0.25 eV below r²SCAN+rVV10's, and its conduction-band bottom 0.08 eV above r²SCAN+rVV10's, whose gap is 0.86 eV with the supercell's settings. Unless it is said below, a deep level stays put while those edges move, so its depth changes by that edge's shift.", "With r²SCAN+rVV10, VASP also relaxed the states that are stable or nearly so in a larger supercell, of 114 atoms whose images lie 15.4 Å apart, and corrected them likewise. That changed their energies by +0.09 eV at +2, +0.10 eV at +1, +0.11 eV at 0, +0.05 eV at −1 and +0.06 eV at −2. In that cell they and the perfect crystal were last relaxed with four k-points in place of one, which by itself changed their energies by up to 0.03 eV. The results include those changes, while the structures and the relaxation that follows a capture are the first cell's. Any other charge takes the change of the nearest one that was repeated. Counting from the valence-band top, the first cell alone gave (+2/+1) at 0.33 eV; (+1/0) at 0.63 eV; (0/−1) at 1.08 eV.", "At a charge of −1, with one unpaired electron and 67% of the atoms' spin on two Mo and one Ru, it has 6 Te at 2.60 to 2.70 Å, where Mo had 6 Te at 2.72 Å, and lies 0.4 Å off the site. At a charge of 0, it has 6 Te at 2.59 to 2.70 Å, where Mo had 6 Te at 2.72 Å, and lies 0.3 Å off the site. At a charge of +1, with one unpaired electron and 73% of the atoms' spin on two Mo and one Ru, it has 6 Te at 2.63 to 2.69 Å, where Mo had 6 Te at 2.72 Å. At a charge of +2, it has 6 Te at 2.68 Å, where Mo had 6 Te at 2.72 Å.", "At a charge of 0 the defect can capture a hole from the valence-band top, which frees 0.65 eV. The atoms then move, by 3.0 amu^½ Å in mass-weighted distance, and give 0.14 eV to phonons, so the emission peaks at 0.50 eV. By the forces that set off that motion, the phonons' mean energy is 15 meV, and so the Huang–Rhys factor is 9.5. That makes the band 0.11 eV wide at half its height in the cold, and 0.20 eV at 300 K. The two states' parabolas cross 0.45 eV up, which is the classical barrier to capture without light. Any error in HSE06's gap passes into these energies. Stiff modes rule the phonons' mean energy, so the Huang–Rhys factor is a lower bound. This isn't the light of a transition within Ru's own d or f shells, which wasn't calculated. In our tests of an earlier version of this method in GaN, emission peaks were 0.15 to 0.9 eV too low, or 4 to 26% of its gap.", "Each layer's mean position in its plane was held, since in a supercell one defect can make whole layers slide, as it couldn't in a large crystal. Where Ru has a partly filled d or f shell, its levels are less sure, since r²SCAN misplaces such a shell. No sure result came of the search for a distortion that traps a hole at a charge of −2, so a lower state at a charge of −1 may have been missed.", "The chemical potentials rest on energies at 0 K in r²SCAN+rVV10, by our DFT code, of the elements, the host and any competing phases, each relaxed within its symmetry and searched for lower magnetic states in small cells. Those phases were picked from lists of known and predicted crystals by earlier calculations and learned potentials' estimates, so one may have been missed. Unmeasured cells that seem to be only the host with a little of the guest weren't counted.", "The formation energy depends only on the difference between the two chemical potentials, and other pairs may give the same."], "on HSE06": ["Our DFT code then relaxed the perfect cell and six of the defect's structures in HSE06, on the same lattice but without dispersion forces. The perfect cell's atoms moved by up to 0.02 Å, which gained 0.14 eV, and the defect's structures were given the same moves beforehand. The valence-band top and the gap of 1.21 eV are HSE06's by our DFT code for the crystal's own cell, whose atoms were relaxed likewise, but on a k-mesh and with its symmetry kept. That widened the gap by 0.02 eV.", "At each structure's end our DFT code searched for a lower electronic state, with the net spin free. The atoms were held in that search, so it can miss a state that is lower only once they have moved. At a charge of 0 the state that counts is that search's, with opposed moments and no net spin, and lies 0.04 eV below the state with no net spin from which the search began, which is part of its gain on relaxing. At a charge of −2 that search didn't finish.", "With r²SCAN+rVV10, VASP also relaxed the states that are stable or nearly so in a larger supercell, of 114 atoms whose images lie 15.4 Å apart, and corrected them likewise. That changed their energies by +0.09 eV at +2, +0.10 eV at +1, +0.11 eV at 0, +0.05 eV at −1 and +0.06 eV at −2. In that cell they and the perfect crystal were last relaxed with four k-points in place of one, which by itself changed their energies by up to 0.03 eV. HSE06 wasn't run in that cell, and its energies at those charges are given the same changes. Any other charge takes the change of the nearest one that was repeated.", "As the Fermi level rises through the gap, the defect's charge goes from +2 to +1, then 0, then −1. (+2/+1) lies 0.13 eV above the valence-band top and 1.08 eV below the conduction-band bottom. (+1/0) lies 0.45 eV above the valence-band top and 0.76 eV below the conduction-band bottom. (0/−1) lies 0.81 eV above the valence-band top and 0.40 eV below the conduction-band bottom.", "Counting from the valence-band top, the study from r²SCAN+rVV10's energies, in HSE06's gap of 1.19 eV on r²SCAN's structure, has (+2/+1) at 0.33 eV; (+1/0) at 0.65 eV; (0/−1) at 1.02 eV.", "At a charge of −1, with one unpaired electron and 71% of the atoms' spin on three Mo, it has 6 Te at 2.58 to 2.70 Å, where Mo had 6 Te at 2.71 Å, and lies 0.4 Å off the site. At a charge of 0, it has 6 Te at 2.57 to 2.69 Å, where Mo had 6 Te at 2.71 Å, and lies 0.3 Å off the site. At a charge of +1, with one unpaired electron and 52% of the atoms' spin on two Mo, it has 6 Te at 2.60 to 2.68 Å, where Mo had 6 Te at 2.71 Å. At a charge of +2, it has 6 Te at 2.66 Å, where Mo had 6 Te at 2.71 Å.", "The defect's own relaxation in HSE06 gained 0.00 eV at +2, 0.01 eV at +1, 0.04 eV at 0, 0.08 eV at −1 and 0.02 eV at −2.", "At a charge of +1 the defect can capture an electron from the conduction-band bottom, which frees 0.76 eV. The atoms then move, by 2.5 amu^½ Å in mass-weighted distance, and give 0.10 eV to phonons, so the emission peaks at 0.65 eV. By the forces that set off that motion, the phonons' mean energy is 20 meV, and so the Huang–Rhys factor is 5.2. That makes the band 0.11 eV wide at half its height in the cold, and 0.18 eV at 300 K. The two states' parabolas cross 1.0 eV up, which is the classical barrier to capture without light. Any error in HSE06's gap passes into these energies. Stiff modes rule the phonons' mean energy, so the Huang–Rhys factor is a lower bound. This isn't the light of a transition within Ru's own d or f shells, which wasn't calculated. This hybrid's light, as it's calculated here, wasn't checked against measurement.", "Each layer's mean position in its plane was held, since in a supercell one defect can make whole layers slide, as it couldn't in a large crystal. Where Ru has a partly filled d or f shell, its levels are less sure, since its starting structures and spins come from semilocal functionals, and a hybrid too can misplace such a shell. That near the valence-band top, and at so high a charge, (+2/+1) may not lie in the gap at all, given the error of the correction for the cell's size. No sure result came of the search for a distortion that traps a hole at a charge of −2, so a lower state at a charge of −1 may have been missed."], "on DD-RSH-CAM": ["Our DFT code then relaxed the perfect cell and six of the defect's structures in DD-RSH-CAM, on the same lattice but without dispersion forces. The perfect cell's atoms moved by up to 0.02 Å, which gained 0.09 eV, and the defect's structures were given the same moves beforehand. The valence-band top and the gap of 1.14 eV are DD-RSH-CAM's by our DFT code for the crystal's own cell, whose atoms were relaxed likewise, but on a k-mesh and with its symmetry kept. That widened the gap by 0.01 eV. DD-RSH-CAM's share of exact exchange falls from 100% at short range to 6% at long range, which is the inverse of the crystal's electronic permittivity, and is half way between at 0.4 Å. Where a band edge is made of d levels whose shell isn't full, DD-RSH-CAM's gap can be far too wide: by 1 to 3 eV in the monoxides from MnO to NiO (Liu et al., 2020, J. Phys.: Condens. Matter 32, 015502). In our tests it is 0.7 eV too wide in TiO₂, whose shell is empty, and in LiCoO₂, whose cobalt has no moment, it is 6.5 eV where HSE06 gives 4.2.", "At each structure's end our DFT code searched for a lower electronic state, with the net spin free. The atoms were held in that search, so it can miss a state that is lower only once they have moved. At a charge of 0 the state that counts is that search's, with opposed moments and no net spin, and lies 0.07 eV below the state with no net spin from which the search began, which is part of its gain on relaxing. At a charge of −2 it found a state 0.17 eV lower, with a net moment of 0.0 μB, which isn't counted, since the host's atoms take moments in it.", "With r²SCAN+rVV10, VASP also relaxed the states that are stable or nearly so in a larger supercell, of 114 atoms whose images lie 15.4 Å apart, and corrected them likewise. That changed their energies by +0.09 eV at +2, +0.10 eV at +1, +0.11 eV at 0, +0.05 eV at −1 and +0.06 eV at −2. In that cell they and the perfect crystal were last relaxed with four k-points in place of one, which by itself changed their energies by up to 0.03 eV. DD-RSH-CAM wasn't run in that cell, and its energies at those charges are given the same changes. Any other charge takes the change of the nearest one that was repeated.", "As the Fermi level rises through the gap, the defect's charge goes from +2 to +1, then 0, then −1. (+2/+1) lies 0.09 eV above the valence-band top and 1.05 eV below the conduction-band bottom. (+1/0) lies 0.43 eV above the valence-band top and 0.71 eV below the conduction-band bottom. (0/−1) lies 0.74 eV above the valence-band top and 0.40 eV below the conduction-band bottom.", "Counting from the valence-band top, the study from r²SCAN+rVV10's energies, in HSE06's gap of 1.2 eV, has (+2/+1) at 0.33 eV; (+1/0) at 0.65 eV; (0/−1) at 1.02 eV. That puts (+2/+1) 0.85 eV, (+1/0) 0.54 eV and (0/−1) 0.17 eV below HSE06's conduction-band bottom.", "At a charge of −1, with one unpaired electron and 66% of the atoms' spin on three Mo, it has 6 Te at 2.58 to 2.71 Å, where Mo had 6 Te at 2.71 Å, and lies 0.3 Å off the site. At a charge of 0, it has 6 Te at 2.58 to 2.69 Å, where Mo had 6 Te at 2.71 Å, and lies 0.3 Å off the site. At a charge of +1, with one unpaired electron and 49% of the atoms' spin on two Mo, it has 6 Te at 2.61 to 2.68 Å, where Mo had 6 Te at 2.71 Å. At a charge of +2, it has 6 Te at 2.67 Å, where Mo had 6 Te at 2.71 Å.", "The defect's own relaxation in DD-RSH-CAM gained 0.00 eV at +2, 0.01 eV at +1, 0.07 eV at 0, 0.08 eV at −1 and 0.01 eV at −2.", "At a charge of +1 the defect can capture an electron from the conduction-band bottom, which frees 0.71 eV. The atoms then move, by 2.2 amu^½ Å in mass-weighted distance, and give 0.09 eV to phonons, so the emission peaks at 0.62 eV. By the forces that set off that motion, the phonons' mean energy is 20 meV, and so the Huang–Rhys factor is 4.5. That makes the band 0.10 eV wide at half its height in the cold, and 0.17 eV at 300 K. The two states' parabolas cross 1.0 eV up, which is the classical barrier to capture without light. Any error in DD-RSH-CAM's gap passes into these energies. Stiff modes rule the phonons' mean energy, so the Huang–Rhys factor is a lower bound. This isn't the light of a transition within Ru's own d or f shells, which wasn't calculated. This hybrid's light, as it's calculated here, wasn't checked against measurement.", "Each layer's mean position in its plane was held, since in a supercell one defect can make whole layers slide, as it couldn't in a large crystal. Where Ru has a partly filled d or f shell, its levels are less sure, since its starting structures and spins come from semilocal functionals, and a hybrid too can misplace such a shell. That near the valence-band top, and at so high a charge, (+2/+1) may not lie in the gap at all, given the error of the correction for the cell's size. No sure result came of the search for a distortion that traps a hole at a charge of −2, so a lower state at a charge of −1 may have been missed."]}, "run_times": ["HSE06 single point, with a search for lower states, in our DFT code, 2 runs (54 atoms): 1,044 to 1,661 s each on 8 vCPUs (AMD EPYC, Intel Xeon).", "HSE06 relaxation, with a search for lower states, in our DFT code, 7 runs (54 atoms): 544 to 7,472 s each on 8 vCPUs (AMD EPYC, Intel Xeon).", "HSE06 band edges of the host in our DFT code, 2 runs (6 atoms): 15 to 16 s each on 16 vCPUs (AMD EPYC, Intel Xeon).", "HSE06 relaxation of the host's own cell in our DFT code (6 atoms): 12 s on 8 vCPUs (AMD EPYC).", "DD-RSH-CAM single point, with a search for lower states, in our DFT code, 2 runs (54 atoms): 894 to 1,294 s each on 8 vCPUs (AMD EPYC, Intel Xeon).", "DD-RSH-CAM relaxation, with a search for lower states, in our DFT code, 7 runs (54 atoms): 769 to 9,142 s each on 8 vCPUs (AMD EPYC, Intel Xeon).", "DD-RSH-CAM band edges of the host in our DFT code, 2 runs (6 atoms): 11 to 21 s each on 16 vCPUs (AMD EPYC).", "DD-RSH-CAM relaxation of the host's own cell in our DFT code (6 atoms): 12 s on 8 vCPUs (AMD EPYC).", "HSE06 single point of a reference in our DFT code, 2 runs (1 to 2 atoms): 25 to 35 s each on 8 vCPUs (AMD EPYC).", "r²SCAN+rVV10 single point, with a search for lower states, in our DFT code, 5 runs (54 atoms): 200 to 780 s each on 8 vCPUs (AMD EPYC, Intel Xeon).", "r²SCAN+rVV10 single point of a reference in our DFT code, 2 runs (1 to 2 atoms): 4 s each on 8 vCPUs (AMD EPYC).", "G₀W₀ of the host in our DFT code (6 atoms): 19 s on 16 vCPUs (AMD EPYC).", "G₀W₀ of a doped supercell in our DFT code, 2 runs (54 atoms): 280 to 282 s each on 16 vCPUs (Intel Xeon)."]}